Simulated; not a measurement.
{"series": "Guests between the atoms in InAs (F-43m)", "what_changes": "the guest", "about": "These values are gathered from the members' own records, and the series may have further members that aren't given here. A pair of members is compared in the methods that have both. The methods disagree on it if two put it in opposite orders, each by more than any stated margin, and it's otherwise too close to tell if one is within that margin. Signs are counted likewise. A percentage is null where the mean size is within the margin. Agreement between methods doesn't show that they're right.", "quantities": [{"quantity": "the donor level, at which it stops being positive, in eV below the conduction-band bottom", "methods_and_checks": ["Each member is one guest atom in a supercell at one k-point, corrected for the cell's size, and usually by a larger cell in r²SCAN, which in narrow gaps has four. With VASP its structures were searched for in PBEsol and relaxed in r²SCAN, with rVV10 where that is named. The hybrids HSE06 and DD-RSH-CAM, in our DFT code, start mainly from those and from each other's, and r²SCAN's levels are set against HSE06's band edges, so the three aren't independent. Spin–orbit coupling is left out. Where an element has several sites, members may be on different ones. A value that isn't settled is left out, and the members' own records have further doubts. On 104 measured levels r²SCAN was 14% of the gap off on average, which passed our mark. It missed on 3d metals on a site and in Ge. On 105 measured levels HSE06 was 13% of the gap off on average, which passed our mark. It missed on 3d metals on a site, on interstitials and in Ge. On 98 measured levels DD-RSH-CAM was 16% of the gap off on average, which passed our mark. It missed on 3d metals on a site, on interstitials, in Ge, on single acceptors, on interstitial hydrogen and on 3d metals. The tests of the method as it's run here weren't blind: the calculation, and our rules for which values count, were refined after results on those cases had been seen, though nothing was fitted to them. In earlier blind tests against measurement, all three passed our mark on hydrogen and missed it on single donors, and r²SCAN passed it on 3d metals and missed it on single acceptors. A level in the gap is never negative, so the tally of signs says nothing here."], "members": [{"member": "H", "note": "A hydrogen-like model gives it in each method.", "r²SCAN+rVV10": 0.0, "HSE06": 0.0, "DD-RSH-CAM": 0.0}, {"member": "Li", "note": "A hydrogen-like model gives it in each method.", "r²SCAN+rVV10": 0.0, "HSE06": 0.0, "DD-RSH-CAM": 0.0}, {"member": "B", "note": "A hydrogen-like model gives it in each method.", "r²SCAN+rVV10": 0.0, "HSE06": 0.0, "DD-RSH-CAM": 0.0}, {"member": "N", "r²SCAN+rVV10": 0.14, "HSE06": 0.16, "DD-RSH-CAM": 0.17}, {"member": "O", "note": "None is counted, though there may be one, in each method."}, {"member": "F", "note": "It is (+1/−1) in HSE06 and DD-RSH-CAM. None was found in r²SCAN+rVV10.", "HSE06": 0.39, "DD-RSH-CAM": 0.49}, {"member": "Na", "note": "A hydrogen-like model gives it in each method.", "r²SCAN+rVV10": 0.0, "HSE06": 0.0, "DD-RSH-CAM": 0.0}, {"member": "Mg", "note": "A hydrogen-like model gives it in each method.", "r²SCAN+rVV10": 0.0, "HSE06": 0.0, "DD-RSH-CAM": 0.0}, {"member": "Si", "note": "A hydrogen-like model gives it in each method.", "r²SCAN+rVV10": 0.0, "HSE06": 0.0, "DD-RSH-CAM": 0.0}, {"member": "P", "note": "A hydrogen-like model gives it in each method.", "r²SCAN+rVV10": 0.0, "HSE06": 0.0, "DD-RSH-CAM": 0.0}, {"member": "Cl", "note": "A hydrogen-like model gives it in each method.", "r²SCAN+rVV10": 0.0, "HSE06": 0.0, "DD-RSH-CAM": 0.0}, {"member": "Ar", "note": "None was found in each method."}, {"member": "K", "note": "A hydrogen-like model gives it in each method.", "r²SCAN+rVV10": 0.0, "HSE06": 0.0, "DD-RSH-CAM": 0.0}, {"member": "Ti", "note": "None is counted, though there may be one, in r²SCAN+rVV10. It isn't settled in HSE06 and DD-RSH-CAM."}, {"member": "Mn", "note": "None is counted, though there may be one, in r²SCAN+rVV10. It isn't settled in HSE06 and DD-RSH-CAM."}, {"member": "Cu", "note": "A hydrogen-like model gives it in each method.", "r²SCAN+rVV10": 0.0, "HSE06": 0.0, "DD-RSH-CAM": 0.0}, {"member": "Zn", "note": "A hydrogen-like model gives it in each method.", "r²SCAN+rVV10": 0.0, "HSE06": 0.0, "DD-RSH-CAM": 0.0}, {"member": "Pd", "note": "None is counted, though there may be one, in r²SCAN+rVV10.", "HSE06": 0.36, "DD-RSH-CAM": 0.45}, {"member": "Ag", "note": "A hydrogen-like model gives it in each method.", "r²SCAN+rVV10": 0.0, "HSE06": 0.0, "DD-RSH-CAM": 0.0}, {"member": "Ta", "note": "A hydrogen-like model gives it in r²SCAN+rVV10 and DD-RSH-CAM. It isn't settled in HSE06.", "r²SCAN+rVV10": 0.0, "DD-RSH-CAM": 0.0}, {"member": "W", "note": "None is counted, though there may be one, in r²SCAN+rVV10. It isn't settled in HSE06 and DD-RSH-CAM. It was also given starting structures that our other runs suggested, which other members may have lacked. At a charge of +2 it has taken one In's site in r²SCAN+rVV10, so the atom without a site is the host's."}, {"member": "Pt", "r²SCAN+rVV10": 0.12, "HSE06": 0.17, "DD-RSH-CAM": 0.27}, {"member": "Au", "note": "A hydrogen-like model gives it in each method.", "r²SCAN+rVV10": 0.0, "HSE06": 0.0, "DD-RSH-CAM": 0.0}], "agreement": {"margin": 0.05, "all methods": {"on_each_member's_sign": {"agree": 4, "disagree": 0, "too_close_to_tell": 14}, "on_each_pair's_order": {"agree": 58, "disagree": 0, "too_close_to_tell": 93}}, "HSE06 against DD-RSH-CAM": {"on_each_member's_sign": {"agree": 4, "disagree": 0, "too_close_to_tell": 13}, "on_each_pair's_order": {"agree": 56, "disagree": 0, "too_close_to_tell": 80}, "mean_difference": -0.0176, "mean_absolute_difference_as_percent_of_the_mean_size": 21.7, "mean_absolute_difference_in_changes_between_members_as_percent_of_their_mean_size": 21.9}, "r²SCAN+rVV10 against DD-RSH-CAM": {"on_each_member's_sign": {"agree": 2, "disagree": 0, "too_close_to_tell": 14}, "on_each_pair's_order": {"agree": 28, "disagree": 0, "too_close_to_tell": 92}, "mean_difference": -0.0113, "mean_absolute_difference_as_percent_of_the_mean_size": null, "mean_absolute_difference_in_changes_between_members_as_percent_of_their_mean_size": 42.2}}}, {"quantity": "formation energy from the elements at 0 K, with the Fermi level in mid-gap, in eV", "methods_and_checks": ["The guest comes from its element at 0 K, and any atom that it replaces returns to its own, so no compound limits their chemical potentials. The Fermi level is in the middle of HSE06's gap, and each method has its own lowest charge there. The elements have r²SCAN's structures and magnetic orders in each method, but for weak moments and moves worth under 0.05 eV, and any change that r²SCAN found in a larger supercell is added in each. Unless it's noted otherwise, the r²SCAN and rev-vdW-DF2 values are VASP's, shifted by our DFT code's difference from it on single points in r²SCAN. The HSE06 value comes from the same code and supercells as its levels, with no dispersion forces. The rev-vdW-DF2 value comes from single points in VASP on r²SCAN's structures and spins, at each charge within 0.5 eV of the lowest in r²SCAN. HSE06's and rev-vdW-DF2's formation energies haven't been checked against measurements."], "members": [{"member": "H", "r²SCAN+rVV10": 0.71, "HSE06": 0.71, "rev-vdW-DF2": 0.76}, {"member": "Li", "r²SCAN+rVV10": -1.21, "HSE06": -1.16, "rev-vdW-DF2": -1.11}, {"member": "B", "r²SCAN+rVV10": 3.32, "HSE06": 3.41, "rev-vdW-DF2": 3.2}, {"member": "C", "r²SCAN+rVV10": 4.7, "rev-vdW-DF2": 4.54}, {"member": "N", "r²SCAN+rVV10": 2.88, "HSE06": 3.28, "rev-vdW-DF2": 2.87}, {"member": "O", "r²SCAN+rVV10": -0.79, "HSE06": -0.48, "rev-vdW-DF2": -0.8}, {"member": "F", "r²SCAN+rVV10": -2.51, "HSE06": -2.0, "rev-vdW-DF2": -2.3}, {"member": "Na", "r²SCAN+rVV10": -0.6, "HSE06": -0.39, "rev-vdW-DF2": -0.35}, {"member": "Mg", "r²SCAN+rVV10": -0.5, "HSE06": -0.44, "rev-vdW-DF2": -0.39}, {"member": "Si", "r²SCAN+rVV10": 2.24, "HSE06": 2.24, "rev-vdW-DF2": 1.89}, {"member": "P", "r²SCAN+rVV10": 2.37, "HSE06": 2.47, "rev-vdW-DF2": 2.19}, {"member": "Cl", "r²SCAN+rVV10": 0.35, "HSE06": 0.77, "rev-vdW-DF2": 0.26}, {"member": "Ar", "r²SCAN+rVV10": 3.03, "HSE06": 3.47, "rev-vdW-DF2": 2.98}, {"member": "K", "r²SCAN+rVV10": 0.47, "HSE06": 0.88, "rev-vdW-DF2": 0.54}, {"member": "Ti", "r²SCAN+rVV10": 0.33, "rev-vdW-DF2": 0.41}, {"member": "Cr", "r²SCAN+rVV10": 0.93, "rev-vdW-DF2": 1.48}, {"member": "Mn", "r²SCAN+rVV10": 0.04, "rev-vdW-DF2": 0.69}, {"member": "Fe", "r²SCAN+rVV10": 1.54, "rev-vdW-DF2": 1.68}, {"member": "Co", "note": "The charge in mid-gap is +1 in r²SCAN+rVV10, +2 in rev-vdW-DF2.", "r²SCAN+rVV10": 1.47, "rev-vdW-DF2": 1.87}, {"member": "Ni", "r²SCAN+rVV10": 1.3, "rev-vdW-DF2": 1.24}, {"member": "Cu", "r²SCAN+rVV10": 0.84, "HSE06": 0.58, "rev-vdW-DF2": 0.82}, {"member": "Zn", "r²SCAN+rVV10": 0.72, "HSE06": 0.61, "rev-vdW-DF2": 0.7}, {"member": "Mo", "note": "The charge in mid-gap is +2 in r²SCAN+rVV10, +2 in HSE06, +3 in rev-vdW-DF2. HSE06's value rests on elemental Mo, and a hybrid is poorly suited to a metal with partly filled d bands.", "r²SCAN+rVV10": 3.06, "HSE06": 2.9, "rev-vdW-DF2": 3.3}, {"member": "Ru", "r²SCAN+rVV10": 2.89, "rev-vdW-DF2": 3.01}, {"member": "Pd", "note": "HSE06's value rests on elemental Pd, and a hybrid is poorly suited to a metal with partly filled d bands.", "r²SCAN+rVV10": 0.83, "HSE06": 0.48, "rev-vdW-DF2": 0.86}, {"member": "Ag", "r²SCAN+rVV10": 0.85, "HSE06": 0.76, "rev-vdW-DF2": 0.86}, {"member": "Ta", "r²SCAN+rVV10": 2.78, "rev-vdW-DF2": 2.66}, {"member": "W", "note": "It was also given starting structures that our other runs suggested, which other members may have lacked. At a charge of +2 it has taken one In's site in r²SCAN+rVV10, so the atom without a site is the host's.", "r²SCAN+rVV10": 4.01, "rev-vdW-DF2": 3.81}, {"member": "Pt", "note": "HSE06's value rests on elemental Pt, and a hybrid is poorly suited to a metal with partly filled d bands.", "r²SCAN+rVV10": 1.39, "HSE06": 1.16, "rev-vdW-DF2": 1.37}, {"member": "Au", "r²SCAN+rVV10": 1.28, "HSE06": 1.24, "rev-vdW-DF2": 1.28}], "agreement": {"margin": 0.1, "all methods": {"on_each_member's_sign": {"agree": 29, "disagree": 0, "too_close_to_tell": 1}, "on_each_pair's_order": {"agree": 388, "disagree": 19, "too_close_to_tell": 28}}, "rev-vdW-DF2 against r²SCAN+rVV10": {"on_each_member's_sign": {"agree": 29, "disagree": 0, "too_close_to_tell": 1}, "on_each_pair's_order": {"agree": 404, "disagree": 6, "too_close_to_tell": 25}, "mean_difference": 0.0533, "mean_absolute_difference_as_percent_of_the_mean_size": 8.9, "mean_absolute_difference_in_changes_between_members_as_percent_of_their_mean_size": 12.3}, "HSE06 against r²SCAN+rVV10": {"on_each_member's_sign": {"agree": 20, "disagree": 0}, "on_each_pair's_order": {"agree": 164, "disagree": 12, "too_close_to_tell": 14}, "mean_difference": 0.088, "mean_absolute_difference_as_percent_of_the_mean_size": 14.2, "mean_absolute_difference_in_changes_between_members_as_percent_of_their_mean_size": 16.6}}}, {"quantity": "its charge with the Fermi level in mid-gap", "methods_and_checks": ["Each member is one guest atom in a supercell at one k-point, corrected for the cell's size, and usually by a larger cell in r²SCAN, which in narrow gaps has four. With VASP its structures were searched for in PBEsol and relaxed in r²SCAN, with rVV10 where that is named. The hybrids HSE06 and DD-RSH-CAM, in our DFT code, start mainly from those and from each other's, and r²SCAN's levels are set against HSE06's band edges, so the three aren't independent. Spin–orbit coupling is left out. Where an element has several sites, members may be on different ones. A value that isn't settled is left out, and the members' own records have further doubts. On 104 measured levels r²SCAN was 14% of the gap off on average, which passed our mark. It missed on 3d metals on a site and in Ge. On 105 measured levels HSE06 was 13% of the gap off on average, which passed our mark. It missed on 3d metals on a site, on interstitials and in Ge. On 98 measured levels DD-RSH-CAM was 16% of the gap off on average, which passed our mark. It missed on 3d metals on a site, on interstitials, in Ge, on single acceptors, on interstitial hydrogen and on 3d metals. The tests of the method as it's run here weren't blind: the calculation, and our rules for which values count, were refined after results on those cases had been seen, though nothing was fitted to them. In earlier blind tests against measurement, all three passed our mark on hydrogen and missed it on single donors, and r²SCAN passed it on 3d metals and missed it on single acceptors. In the tallies, a charge of 0 or two equal charges count as too close to tell."], "members": [{"member": "H", "r²SCAN+rVV10": 1.0, "HSE06": 1.0, "DD-RSH-CAM": 1.0}, {"member": "Li", "r²SCAN+rVV10": 1.0, "HSE06": 1.0, "DD-RSH-CAM": 1.0}, {"member": "B", "r²SCAN+rVV10": 1.0, "HSE06": 1.0, "DD-RSH-CAM": 1.0}, {"member": "C", "r²SCAN+rVV10": 1.0}, {"member": "N", "r²SCAN+rVV10": 1.0, "HSE06": 1.0, "DD-RSH-CAM": 1.0}, {"member": "O", "r²SCAN+rVV10": 0.0, "HSE06": 0.0, "DD-RSH-CAM": 0.0}, {"member": "F", "r²SCAN+rVV10": -1.0, "HSE06": -1.0, "DD-RSH-CAM": -1.0}, {"member": "Na", "r²SCAN+rVV10": 1.0, "HSE06": 1.0, "DD-RSH-CAM": 1.0}, {"member": "Mg", "r²SCAN+rVV10": 2.0, "HSE06": 2.0, "DD-RSH-CAM": 2.0}, {"member": "Si", "r²SCAN+rVV10": 2.0, "HSE06": 2.0, "DD-RSH-CAM": 2.0}, {"member": "P", "r²SCAN+rVV10": 1.0, "HSE06": 1.0, "DD-RSH-CAM": 1.0}, {"member": "Cl", "r²SCAN+rVV10": 1.0, "HSE06": 1.0, "DD-RSH-CAM": 1.0}, {"member": "Ar", "r²SCAN+rVV10": 0.0, "HSE06": 0.0, "DD-RSH-CAM": 0.0}, {"member": "K", "r²SCAN+rVV10": 1.0, "HSE06": 1.0, "DD-RSH-CAM": 1.0}, {"member": "Ti", "r²SCAN+rVV10": 3.0}, {"member": "Cr", "r²SCAN+rVV10": 1.0}, {"member": "Mn", "r²SCAN+rVV10": 2.0}, {"member": "Fe", "r²SCAN+rVV10": 2.0}, {"member": "Co", "r²SCAN+rVV10": 1.0}, {"member": "Ni", "r²SCAN+rVV10": 1.0, "DD-RSH-CAM": 2.0}, {"member": "Cu", "r²SCAN+rVV10": 1.0, "HSE06": 1.0, "DD-RSH-CAM": 1.0}, {"member": "Zn", "r²SCAN+rVV10": 2.0, "HSE06": 2.0, "DD-RSH-CAM": 2.0}, {"member": "Mo", "r²SCAN+rVV10": 2.0, "HSE06": 2.0}, {"member": "Ru", "r²SCAN+rVV10": 1.0}, {"member": "Pd", "r²SCAN+rVV10": 0.0, "HSE06": 0.0, "DD-RSH-CAM": 0.0}, {"member": "Ag", "r²SCAN+rVV10": 1.0, "HSE06": 1.0, "DD-RSH-CAM": 1.0}, {"member": "Ta", "r²SCAN+rVV10": 4.0, "DD-RSH-CAM": 4.0}, {"member": "W", "note": "It was also given starting structures that our other runs suggested, which other members may have lacked. At a charge of +2 it has taken one In's site in r²SCAN+rVV10, so the atom without a site is the host's.", "r²SCAN+rVV10": 2.0}, {"member": "Pt", "r²SCAN+rVV10": 1.0, "HSE06": 1.0, "DD-RSH-CAM": 0.0}, {"member": "Au", "r²SCAN+rVV10": 1.0, "HSE06": 1.0, "DD-RSH-CAM": 1.0}], "agreement": {"all methods": {"on_each_member's_sign": {"agree": 18, "disagree": 0, "too_close_to_tell": 4}, "on_each_pair's_order": {"agree": 136, "disagree": 0, "too_close_to_tell": 93}}, "DD-RSH-CAM against r²SCAN+rVV10": {"on_each_member's_sign": {"agree": 17, "disagree": 0, "too_close_to_tell": 4}, "on_each_pair's_order": {"agree": 120, "disagree": 0, "too_close_to_tell": 90}, "mean_difference": 0.0, "mean_absolute_difference_as_percent_of_the_mean_size": 8.3, "mean_absolute_difference_in_changes_between_members_as_percent_of_their_mean_size": 20.4}, "HSE06 against r²SCAN+rVV10": {"on_each_member's_sign": {"agree": 17, "disagree": 0, "too_close_to_tell": 3}, "on_each_pair's_order": {"agree": 115, "disagree": 0, "too_close_to_tell": 75}, "mean_difference": 0.0, "mean_absolute_difference_as_percent_of_the_mean_size": 0.0, "mean_absolute_difference_in_changes_between_members_as_percent_of_their_mean_size": 0.0}}}, {"quantity": "the distance from the guest to its nearest atom at that charge, in Å", "methods_and_checks": ["It is VASP's, in the first supercell, after a search in PBEsol, and wasn't checked against measurement. Each functional relaxes from the last one's structure, and stops once it's predicted to gain under 8 meV more (16 in r²SCAN, after its first step), so distances may be a few hundredths of an Å off its own minimum, or still the last one's."], "members": [{"member": "H", "r²SCAN+rVV10": 1.53}, {"member": "Li", "r²SCAN+rVV10": 2.6}, {"member": "B", "r²SCAN+rVV10": 1.84}, {"member": "C", "r²SCAN+rVV10": 1.89}, {"member": "N", "r²SCAN+rVV10": 1.8}, {"member": "O", "r²SCAN+rVV10": 1.79}, {"member": "F", "r²SCAN+rVV10": 2.42}, {"member": "Na", "r²SCAN+rVV10": 2.69}, {"member": "Mg", "r²SCAN+rVV10": 2.63}, {"member": "Si", "r²SCAN+rVV10": 2.54}, {"member": "P", "r²SCAN+rVV10": 2.31}, {"member": "Cl", "r²SCAN+rVV10": 2.47}, {"member": "Ar", "r²SCAN+rVV10": 2.81}, {"member": "K", "r²SCAN+rVV10": 2.91}, {"member": "Ti", "r²SCAN+rVV10": 2.55}, {"member": "Cr", "r²SCAN+rVV10": 2.63}, {"member": "Mn", "r²SCAN+rVV10": 2.6}, {"member": "Fe", "r²SCAN+rVV10": 2.55}, {"member": "Co", "r²SCAN+rVV10": 2.43}, {"member": "Ni", "r²SCAN+rVV10": 2.37}, {"member": "Cu", "r²SCAN+rVV10": 2.46}, {"member": "Zn", "r²SCAN+rVV10": 2.58}, {"member": "Mo", "r²SCAN+rVV10": 2.6}, {"member": "Ru", "r²SCAN+rVV10": 2.59}, {"member": "Pd", "r²SCAN+rVV10": 2.56}, {"member": "Ag", "r²SCAN+rVV10": 2.69}, {"member": "Ta", "r²SCAN+rVV10": 2.5}, {"member": "W", "note": "It was also given starting structures that our other runs suggested, which other members may have lacked. At a charge of +2 it has taken one In's site in r²SCAN+rVV10, so the atom without a site is the host's.", "r²SCAN+rVV10": 2.5}, {"member": "Pt", "r²SCAN+rVV10": 2.51}, {"member": "Au", "r²SCAN+rVV10": 2.6}]}]}